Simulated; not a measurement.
{"formula": "C8H12BrNO3", "space_group": "P1", "property": "band gap", "method": {"name": "HSE06, without phonons or spin–orbit coupling, but for the values that name the coupling", "program": "dft", "known_error": "In our tests on crystals of molecules or rare-gas atoms, HSE06's gap was 2 to 4.6 eV narrower than our G₀W₀'s and 3.8 narrower than one measured band gap, though 0.3 above one edge of absorption."}, "notes": ["Coordinates of k are in the reciprocal axes of the conventional cell."], "structure": {"cell": {"a": 5.573, "b": 7.359, "c": 12.335, "alpha": 101.53, "beta": 102.06, "gamma": 103.22}, "sites": [["C", "1a", 0, 0, 0], ["C", "1a", -0.0093, 0.4763, 0.6707], ["C", "1a", 0.0681, 0.4826, 0.3929], ["C", "1a", 0.1181, 0.4223, 0.5048], ["C", "1a", 0.1178, 0.104, 0.1235], ["C", "1a", 0.1264, 0.6966, 0.4044], ["C", "1a", 0.1846, 0.4248, 0.7567], ["C", "1a", 0.5233, 0.0228, 0.7862], ["C", "1a", 0.5635, 0.8484, 0.176], ["C", "1a", 0.6246, 0.2937, 0.9662], ["C", "1a", 0.659, 0.1013, 0.9129], ["C", "1a", 0.6874, 0.2689, 0.3936], ["C", "1a", 0.7477, 0.8626, 0.001], ["C", "1a", 0.7838, 0.8441, 0.1237], ["C", "1a", 0.8518, 0.6058, 0.7261], ["C", "1a", 0.8799, 0.2562, 0.4929], ["H", "1a", -0.0122, 0.7415, 0.7798], ["H", "1a", 0.0355, 0.7669, 0.4636], ["H", "1a", 0.0804, 0.7303, 0.3223], ["H", "1a", 0.0885, 0.3412, 0.807], ["H", "1a", 0.1286, 0.9275, 0.9651], ["H", "1a", 0.1641, 0.4159, 0.3341], ["H", "1a", 0.2879, 0.3384, 0.7124], ["H", "1a", 0.286, 0.228, 0.1599], ["H", "1a", 0.2975, 0.3831, 0.5227], ["H", "1a", 0.3208, 0.5566, 0.8151], ["H", "1a", 0.3211, 0.0165, 0.772], ["H", "1a", 0.4218, 0.2832, 0.9538], ["H", "1a", 0.4857, 0.1905, 0.3646], ["H", "1a", 0.4956, 0.9739, 0.1693], ["H", "1a", 0.5387, 0.8778, 0.7543], ["H", "1a", 0.6077, 0.1153, 0.737], ["H", "1a", 0.6105, 0.8374, 0.264], ["H", "1a", 0.7061, 0.4015, 0.9247], ["H", "1a", 0.6942, 0.7224, 0.9385], ["H", "1a", 0.7185, 0.3397, 0.0581], ["H", "1a", 0.7139, 0.6357, 0.6601], ["H", "1a", 0.751, 0.5339, 0.7795], ["H", "1a", 0.8471, 0.7167, 0.1326], ["H", "1a", 0.9167, 0.115, 0.4807], ["O", "1a", 0.0703, 0.0579, 0.2992], ["O", "1a", 0.1097, 0.569, 0.5969], ["O", "1a", 0.5692, 0.9677, 0.9759], ["O", "1a", 0.675, 0.4343, 0.2521], ["O", "1a", 0.8069, 0.3029, 0.5971], ["O", "1a", 0.9266, 0.1161, 0.9275], ["N", "1a", 0.0072, 0.0177, 0.19], ["N", "1a", 0.7854, 0.3907, 0.3405], ["Br", "1a", 0.2759, 0.6212, 0.0914], ["Br", "1a", 0.494, 0.8123, 0.4705]], "relaxed_in": "r²SCAN+rVV10", "starting_structure": "a measured one from the Crystallography Open Database"}, "values": {"band_gap_eV": 4.54, "gap_type": "indirect, but nearly direct", "valence_top_at": "zone-boundary point k = (0.5, 0, 0)", "conduction_bottom_at": "zone-boundary point k = (0.5, −0.5, 0)", "least_direct_gap_eV": 4.55, "least_direct_gap_at": "zone-boundary point k = (0.5, −0.5, 0)", "band_gap_with_spin_orbit_eV": 4.54}, "ground_state": {"method": "r²SCAN+rVV10", "program": "dft", "energy_above_hull_meV_per_atom": 326, "band_gap_eV": 3.53, "magnetic_order": "none"}, "notes_on_the_results": {"notes": ["Spin–orbit coupling doesn't change the gap in r²SCAN on this structure, and so is taken not to change HSE06's.", "The remaining notes are on the crystal's structure and ground state.", "Its volume ends 6% smaller than in the measured structure from which it began. The calculation leaves out thermal and zero-point expansion."]}, "run_times": {"this_property": ["HSE06 single point with band energies (50 atoms, 18 k-points, bands at 8 k-points): 49 s on 16 vCPUs (AMD EPYC).", "r²SCAN single point, 2 runs (50 atoms): 10 s (24 k-points) and 24 s (105 k-points) on 16 vCPUs.", "r²SCAN single point with band energies, 2 runs (50 atoms, 24 k-points): 16 s (bands at 29 k-points) and 32 s (bands at 111 k-points) on 16 vCPUs (AMD EPYC).", "r²SCAN+SOC single point with band energies (50 atoms, 24 k-points, with a search for the band edges over many further k-points): 86 s on 16 vCPUs (AMD EPYC).", "Together these used 58 vCPU-minutes.", "Of these, the runs added for a study of the band edges with spin–orbit coupling (methods run: r²SCAN, r²SCAN+SOC) used 45 vCPU-minutes.", "A calculation may also rest on runs that weren't added for it."]}}